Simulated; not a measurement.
{"material": "amorphous SiO₂/largely crystalline HfO₂ with an oxide layer of 75% Dy and 25% Rb", "family": "dipole layers between amorphous silica and largely crystalline hafnia", "design": {"dopant": "Rb", "codopant": "Dy", "share": 75}, "added_cations_1e14_per_cm2": {"Dy": 5.44, "Rb": 1.81}, "method": "Learned potentials made this structure. NEP89 quenched the two films, and PET-MAD relaxed them, and then, with every mass set to 25 u, melted the middle of the stack at 5000 K, held it at 3200 K for 4.5 ps, cooled it to 1400 K in 9 ps and then to 100 K, and relaxed it. r²SCAN in our DFT code at 500 eV (PAW, Γ point, dipole correction) then relaxed it for up to 12 steps, towards 0.12 eV/Å. Atoms tagged 0 stayed where the potentials put them, and those tagged 2 moved as one body. The undoped stacks' and crystalline oxides' values were calculated beforehand in our DFT code, with the same PAW files. A threshold shift is the vacuum step of a blank, which is the same stack with a layer of HfO₂, less this stack's. The learned potential is poor for open 4f shells, so it melted Y in place of Dy, and only the DFT relaxation tells the two apart. There Dy is trivalent, with its 4f electrons held in the core, so their levels are left out of the gap.", "check_against_measurements": "This method missed its check: for six elements, differences between mean shifts were 0.32 V off, where 0.25 was allowed and predicting no change gives 0.44. That supports a large change's direction, and not its size. The other quantities are unchecked. Measured with Dy alone, in other stacks: about −0.25 V from a 1 nm cap, of which an unknown share reached the interface (Van Elshocht et al., Journal of Vacuum Science and Technology B 27, 209, 2009). No measured shift was compared for Rb.", "limits": "There is no silicon channel, gate metal or fixed charge, and the layer was put at the interface by hand. The potentials have no explicit long-range electrostatics. PET-MAD's energies favour large dipoles more than r²SCAN's do, so it probably exaggerates differences between layers. The slab's free faces can set its gap. The melt's height is fixed by an assumed volume for each oxide, which the added thickness mostly repeats.", "note": "This is one small glass. Its step scatters from glass to glass by 0.6 to 1.2 V, depending on the layer, so only the mean of many is a prediction. A state's shares are as our DFT code divides it among the atoms, and another division would give other shares.", "caution": "Some of these results are doubtful; see the notes after them.", "zero_of_the_shifts": "The blank only adds HfO₂ to HfO₂, which should shift nothing, yet its vacuum step lies 0.26 ± 0.05 V from that of the stack with no layer, for an unknown cause. So the zero of these shifts is unsure by about that much, and those from the blank were mostly more negative than the measured ones.", "threshold_shift_of_all_cells_V": {"mean": -0.789, "standard_error": 0.092, "cells": 127, "mean_from_the_stack_with_no_layer": -0.521}, "r2SCAN": {"vacuum_step_hafnia_less_silica_eV": -1.711, "slab_gap_eV": 4.045, "highest_filled_state_shares": {"O": 0.95, "Si": 0.04, "Hf": 0.0, "Dy": 0.01, "Rb": 0.0}, "lowest_empty_state_shares": {"O": 0.46, "Si": 0.01, "Hf": 0.48, "Dy": 0.05, "Rb": 0.01}, "threshold_shift_V": 0.422, "largest_force_left_eV_per_angstrom": 0.654, "dopants": {"Dy": {"effective_coordination_number": 5.55, "oxygen_bond_angstrom": 2.244, "share_of_its_oxygens_on_Si": 0.36, "share_of_its_oxygens_on_Hf": 0.71}, "Rb": {"effective_coordination_number": 7.38, "oxygen_bond_angstrom": 2.978, "share_of_its_oxygens_on_Si": 0.5, "share_of_its_oxygens_on_Hf": 0.62}}, "Si_O_Si_bridges": 43, "oxygens_on_one_Si": 10, "O_O_bonds": 0}, "structure_from_the_learned_potentials": {"cell_angstrom": [10.5, 10.5, 29.0], "elements": "O O O Si O Si Si Si Si O O O Si O O Si O O Si O Si O O Si O Si O Si O Si O O O O O Si O O Si O Si O O O O O O Si O O O O O O O Si O Si Si Si Si O Si O O O O O Si O O O O Hf O Hf Hf O O O O O O O O O Hf Hf O O O Hf O Hf O O O O Hf O Hf O O O Hf O Hf Hf O O O O Hf Hf Hf O Hf Hf O Hf O O O Hf Hf Hf O O O Hf O Hf O O O O O O O O Hf O O O O Dy Dy Dy O O O Rb O Rb Dy O O Dy O Dy O O", "tags": "101001111001011111000011000010001111110101010010000100011110101101010100221221221222211121211122222122112111212212211112111122121221112121111222111111111111111111", "positions_angstrom": [[2.754, 5.0, 10.182], [8.64, 5.703, 7.452], [2.27, 9.785, 9.0], [5.654, 4.928, 6.642], [6.681, 10.021, 8.752], [6.207, 1.046, 9.026], [10.245, 4.32, 11.379], [9.421, 6.985, 12.523], [1.572, 4.774, 9.159], [6.353, 4.644, 8.089], [8.553, 8.902, 7.334], [1.389, 3.33, 17.646], [1.719, 0.686, 8.433], [5.341, 0.78, 12.8], [5.527, 6.638, 10.994], [9.658, 9.736, 11.3], [4.95, 1.007, 10.066], [0.974, 4.525, 12.416], [2.967, 1.622, 5.864], [2.766, 3.223, 5.553], [8.082, 9.222, 8.831], [2.188, 3.916, 7.922], [7.386, 7.967, 9.684], [1.789, 0.995, 11.327], [8.873, 7.211, 5.305], [7.969, 4.474, 8.299], [9.904, 9.843, 5.293], [2.728, 4.519, 6.507], [9.308, 2.998, 11.677], [0.227, 0.651, 5.834], [0.451, 7.987, 6.674], [4.494, 1.259, 5.371], [5.705, 2.677, 14.781], [9.331, 9.795, 9.688], [7.983, 4.234, 9.916], [3.05, 8.378, 9.219], [1.593, 1.549, 9.811], [5.566, 9.239, 11.411], [8.563, 2.838, 5.911], [3.116, 0.046, 11.61], [8.208, 5.837, 5.881], [7.373, 1.783, 9.91], [2.876, 1.287, 7.458], [8.382, 10.204, 12.108], [8.455, 3.114, 7.525], [5.592, 3.574, 5.777], [6.605, 6.761, 18.02], [9.53, 8.482, 6.12], [0.432, 0.506, 7.45], [6.58, 5.996, 5.834], [1.726, 0.815, 5.172], [2.656, 7.821, 10.667], [4.114, 5.325, 6.768], [0.811, 6.047, 8.461], [7.326, 1.817, 5.496], [5.83, 7.988, 10.225], [2.022, 2.176, 12.398], [2.102, 3.616, 13.149], [4.708, 0.157, 11.408], [1.43, 6.865, 7.209], [6.375, 1.858, 13.549], [1.761, 5.754, 6.058], [7.844, 2.947, 10.949], [0.304, 4.069, 9.896], [8.563, 4.352, 5.225], [9.388, 5.68, 11.586], [5.712, 1.647, 7.609], [4.695, 8.436, 9.153], [5.797, 2.002, 6.038], [7.954, 7.444, 13.1], [2.737, 7.598, 7.839], [9.898, 2.016, 5.53], [8.161, 3.066, 22.015], [9.635, 10.065, 23.399], [3.551, 4.348, 13.062], [9.637, 3.065, 23.4], [1.798, 8.315, 22.296], [6.623, 8.368, 20.081], [0.431, 4.813, 23.767], [2.911, 6.565, 22.012], [3.902, 6.934, 18.993], [5.632, 6.567, 21.818], [8.49, 1.316, 23.828], [3.239, 4.815, 23.826], [8.159, 6.568, 22.016], [1.549, 4.871, 20.116], [10.212, 10.417, 16.556], [2.78, 8.441, 18.287], [0.43, 8.316, 23.77], [9.478, 4.441, 16.143], [5.631, 10.065, 21.818], [7.982, 8.423, 18.476], [4.818, 6.964, 14.149], [0.291, 6.523, 19.625], [0.384, 3.064, 21.811], [5.679, 1.314, 23.775], [2.913, 3.065, 22.011], [8.49, 8.317, 23.828], [4.385, 3.064, 23.402], [6.979, 4.862, 20.201], [7.048, 1.316, 22.303], [3.238, 1.316, 23.825], [9.52, 9.132, 15.292], [5.303, 1.627, 18.342], [7.05, 4.816, 22.302], [6.7, 9.924, 17.858], [5.663, 10.359, 19.528], [0.266, 9.896, 19.709], [0.382, 10.064, 21.813], [4.587, 4.478, 19.352], [0.382, 6.566, 21.813], [8.491, 4.818, 23.827], [8.167, 5.153, 17.393], [7.046, 8.316, 22.305], [1.8, 4.813, 22.296], [1.057, 1.21, 20.053], [5.607, 6.339, 19.729], [6.042, 3.112, 19.544], [9.206, 1.702, 16.684], [4.382, 10.064, 23.403], [1.563, 8.341, 20.146], [3.808, 8.529, 16.562], [0.947, 1.05, 15.572], [8.618, 7.301, 15.182], [1.799, 1.315, 22.296], [9.635, 6.566, 23.399], [9.465, 8.085, 19.832], [5.68, 4.814, 23.772], [1.465, 6.74, 18.028], [4.383, 6.564, 23.402], [5.634, 3.064, 21.818], [5.297, 7.332, 16.038], [6.856, 2.857, 12.306], [8.987, 7.164, 17.205], [3.237, 8.315, 23.824], [6.915, 1.356, 20.253], [0.43, 1.316, 23.767], [9.537, 5.054, 18.996], [4.364, 5.454, 16.395], [9.218, 10.148, 18.407], [0.334, 2.975, 16.019], [2.91, 10.065, 22.012], [8.159, 10.066, 22.015], [5.678, 8.315, 23.777], [7.164, 3.443, 17.846], [3.582, 6.179, 11.649], [2.92, 5.052, 18.057], [7.025, 1.49, 16.701], [1.2, 9.736, 17.834], [7.306, 0.858, 14.424], [1.704, 3.534, 14.701], [1.646, 8.838, 13.783], [7.13, 5.792, 15.605], [3.414, 0.984, 16.516], [6.91, 9.363, 13.359], [10.15, 6.727, 13.954], [3.831, 9.85, 19.198], [5.196, 4.804, 14.531], [0.493, 0.103, 11.682], [0.249, 3.192, 19.574], [10.102, 8.213, 11.712], [6.883, 8.466, 15.418]]}, "structure_after_r2SCAN": {"cell_angstrom": [10.5, 10.5, 29.0], "elements": "O O O Si O Si Si Si Si O O O Si O O Si O O Si O Si O O Si O Si O Si O Si O O O O O Si O O Si O Si O O O O O O Si O O O O O O O Si O Si Si Si Si O Si O O O O O Si O O O O Hf O Hf Hf O O O O O O O O O Hf Hf O O O Hf O Hf O O O O Hf O Hf O O O Hf O Hf Hf O O O O Hf Hf Hf O Hf Hf O Hf O O O Hf Hf Hf O O O Hf O Hf O O O O O O O O Hf O O O O Dy Dy Dy O O O Rb O Rb Dy O O Dy O Dy O O", "tags": "101001111001011111000011000010001111110101010010000100011110101101010100221221221222211121211122222122112111212212211112111122121221112121111222111111111111111111", "positions_angstrom": [[2.581, 4.931, 10.239], [8.64, 5.703, 7.452], [2.27, 9.789, 9.011], [5.654, 4.928, 6.642], [6.681, 10.021, 8.752], [6.169, 1.023, 9.015], [10.086, 4.319, 11.204], [9.191, 6.962, 12.327], [1.491, 4.726, 9.133], [6.353, 4.644, 8.089], [8.553, 8.902, 7.334], [0.599, 3.694, 17.067], [1.719, 0.686, 8.433], [5.417, 0.694, 12.775], [5.577, 6.567, 10.804], [9.599, 9.805, 11.246], [4.914, 0.95, 10.054], [0.779, 4.525, 12.262], [2.967, 1.622, 5.864], [2.766, 3.223, 5.553], [8.082, 9.222, 8.831], [2.188, 3.916, 7.922], [7.423, 7.973, 9.681], [1.776, 0.974, 11.334], [8.873, 7.211, 5.305], [7.969, 4.474, 8.299], [9.904, 9.843, 5.293], [2.728, 4.519, 6.507], [9.217, 2.987, 11.628], [0.227, 0.651, 5.834], [0.451, 7.987, 6.674], [4.494, 1.259, 5.371], [5.456, 2.609, 14.659], [9.302, 9.897, 9.645], [7.913, 4.214, 9.907], [3.067, 8.386, 9.201], [1.59, 1.542, 9.824], [5.58, 9.182, 11.394], [8.563, 2.838, 5.911], [3.13, 0.07, 11.662], [8.208, 5.837, 5.881], [7.313, 1.772, 9.898], [2.876, 1.287, 7.458], [8.391, 10.414, 12.071], [8.455, 3.114, 7.525], [5.592, 3.574, 5.777], [5.67, 7.058, 17.378], [9.53, 8.482, 6.12], [0.432, 0.506, 7.45], [6.58, 5.996, 5.834], [1.726, 0.815, 5.172], [2.695, 7.798, 10.643], [4.114, 5.325, 6.768], [0.811, 6.047, 8.461], [7.326, 1.817, 5.496], [5.85, 7.979, 10.17], [1.857, 2.136, 12.454], [1.882, 3.657, 13.051], [4.719, 0.09, 11.394], [1.43, 6.865, 7.209], [6.304, 1.887, 13.5], [1.761, 5.754, 6.058], [7.752, 2.933, 10.923], [0.149, 4.006, 9.737], [8.563, 4.352, 5.225], [9.258, 5.7, 11.356], [5.712, 1.647, 7.609], [4.707, 8.468, 9.12], [5.797, 2.002, 6.038], [7.704, 7.37, 12.891], [2.737, 7.598, 7.839], [9.898, 2.016, 5.53], [7.076, 3.465, 21.206], [8.55, 10.464, 22.59], [3.371, 4.265, 12.895], [8.551, 3.464, 22.59], [0.712, 8.714, 21.487], [5.521, 8.758, 19.301], [-0.655, 5.212, 22.958], [1.825, 6.964, 21.202], [2.852, 7.412, 18.241], [4.546, 6.966, 21.009], [7.404, 1.715, 23.019], [2.153, 5.214, 23.017], [7.074, 6.967, 21.206], [0.488, 5.355, 19.319], [9.221, 10.842, 15.633], [1.701, 8.804, 17.388], [-0.655, 8.714, 22.961], [8.709, 5.046, 15.791], [4.545, 10.464, 21.009], [6.882, 8.834, 17.651], [4.265, 6.89, 13.707], [-0.855, 6.968, 18.772], [-0.701, 3.463, 21.002], [4.594, 1.713, 22.966], [1.828, 3.464, 21.202], [7.405, 8.716, 23.019], [3.299, 3.463, 22.592], [5.915, 5.247, 19.359], [5.963, 1.715, 21.494], [2.152, 1.715, 23.016], [8.878, 9.104, 14.712], [4.02, 2.022, 17.796], [5.964, 5.215, 21.492], [5.469, 10.296, 17.188], [4.447, 10.73, 18.837], [-0.817, 10.299, 18.861], [-0.704, 10.463, 21.003], [3.417, 4.936, 18.865], [-0.703, 6.964, 21.004], [7.406, 5.216, 23.018], [7.098, 5.43, 17.165], [5.961, 8.715, 21.496], [0.714, 5.212, 21.487], [0.061, 1.543, 19.315], [4.492, 6.744, 19.003], [4.794, 3.491, 18.875], [8.695, 2.4, 16.656], [3.296, 10.463, 22.593], [0.456, 8.758, 19.284], [2.93, 8.744, 15.767], [-0.211, 1.643, 14.69], [8.295, 7.044, 14.944], [0.713, 1.714, 21.486], [8.55, 6.964, 22.59], [8.36, 8.675, 19.117], [4.594, 5.213, 22.963], [0.419, 7.124, 17.19], [3.297, 6.962, 22.593], [4.549, 3.463, 21.008], [4.536, 7.556, 15.515], [6.778, 2.871, 12.281], [8.218, 7.337, 17.006], [2.152, 8.714, 23.015], [5.902, 1.739, 19.402], [-0.655, 1.715, 22.958], [8.474, 5.302, 18.609], [3.666, 5.759, 16.11], [8.055, 10.566, 17.389], [-0.461, 3.491, 15.467], [1.824, 10.464, 21.203], [7.073, 10.465, 21.206], [4.593, 8.714, 22.968], [5.976, 3.782, 17.181], [3.69, 6.127, 11.553], [1.876, 5.448, 17.426], [6.452, 1.72, 16.638], [0.122, 10.162, 16.955], [7.315, 1.012, 14.48], [1.442, 3.771, 14.603], [1.651, 8.381, 13.309], [6.473, 5.921, 15.185], [2.544, 1.274, 15.61], [7.013, 9.429, 13.347], [9.902, 6.634, 13.756], [2.668, 10.202, 18.362], [4.666, 4.692, 14.605], [0.533, -0.011, 11.638], [-0.74, 3.499, 18.76], [9.866, 8.222, 11.582], [6.391, 8.526, 15.347]]}, "notes_on_the_results": {"known_limit": "Where our DFT code holds a lanthanide's 4f shell in the core, it uses pslibrary's PAW files with an added f projector. That projector was set by agreement with VASP, so a repeat in VASP isn't wholly independent. "}, "run_times": ["melt and quench of 2 cells with the learned potential PET-MAD, 64 runs (162 atoms): 2,013 to 7,165 s each on 4 vCPUs (AMD EPYC, Intel Xeon).", "r²SCAN relaxation in our DFT code, 127 runs (162 atoms): 134 to 1,082 s each on 16 vCPUs (AMD EPYC, Intel Xeon).", "HSE06 single point in our DFT code, 4 runs (162 atoms): 441 to 840 s each on 16 vCPUs (AMD EPYC, Intel Xeon)."]}